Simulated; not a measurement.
{"formula": "Ti2Cr4Ga3C3", "space_group": "C2/c", "property": "orbital make-up of the electronic states", "method": {"name": "r²SCAN, with Löwdin's projections of the states", "program": "our DFT code", "known_error": "In our tests on 61 crystals, our DFT code and VASP agreed within 0.05 eV on a centre and 1 point on a share nine times in ten, but another choice of orbitals often changes a share by 10 to 60% of itself, and typically moves a centre by 0.1 eV, or by 0.3 for an early metal's d and 0.7 for a metal's p."}, "notes": ["Our DFT code projects the states on free atoms' orbitals, made orthogonal by Löwdin's method, and our own script averages over energy, so counts and shares are approximate.", "A shell's centre is the mean energy of the middle 80% of its filled states, over all its element's atoms, and its marks are the means around their 10% and 90% points. Its count includes its share of the bonds, so a formally empty shell has one too.", "Energies are from the Fermi level, and states are counted down to −17 eV. A shell may have gaps between its marks, so its centre is a mean and needn't be a level. Weight in a distant band can pull a mark far out, and the centre too.", "Densities of states are of both spins, and are converged to about 5%, except beside narrow peaks and in dips. Those at the Fermi level are averaged over about 0.1 eV, so beside a steep edge they take in its tail.", "The rest of the states lies in shells that aren't named, such as most elements' outer s, or in no orbital, as between the atoms. Most metals' empty p shells aren't projected on, so their neighbours' counts and shares take in part of that weight.", "The remaining notes are on the crystal's structure and ground state.", "r²SCAN puts the magnetic metals Cr, Fe and Co too low in energy beside many of their compounds, so one that has been made can seem unstable, most of all where that element is among its competing phases.", "r²SCAN can give a metal moments that are too large, or that the real one lacks, and can choose the wrong order."], "values": {"filled_shells": {"Ti 3d": {"electrons_per_atom": 2.8, "centre_eV": -2.84, "lower_mark_eV": -7.3, "upper_mark_eV": -0.7}, "Cr 3d": {"electrons_per_atom": 5.0, "centre_eV": -2.72, "lower_mark_eV": -6.4, "upper_mark_eV": -0.8}, "Ga 4s": {"electrons_per_atom": 1.1, "centre_eV": -6.78, "lower_mark_eV": -9.8, "upper_mark_eV": -3.0}, "Ga 4p": {"electrons_per_atom": 2.3, "centre_eV": -3.57, "lower_mark_eV": null, "upper_mark_eV": -1.2}, "C 2p": {"electrons_per_atom": 3.3, "centre_eV": -4.58, "lower_mark_eV": -6.1, "upper_mark_eV": -2.6}}, "states_at_the_fermi_level_per_eV_per_atom": 0.4, "mean_states_per_eV_per_atom_in_ranges_from_the_fermi_level": {"−1.5 to 0 eV": 0.5, "−0.3 to 0 eV": 0.35, "0 to 0.3 eV": 0.46, "0 to 1.5 eV": 0.66}, "shares_at_the_fermi_level_percent": {"Cr 3d": 58, "Ti 3d": 23, "Ga 4p": 10, "C 2p": 4, "Ga 4s": 2, "the rest": 3}, "states_at_the_fermi_level_per_eV_per_atom_of_its_element": {"Ti 3d": 0.55, "Cr 3d": 0.7, "Ga 4s": 0.024, "Ga 4p": 0.17, "C 2p": 0.069}}, "structure": {"cell": {"a": 8.88, "b": 5.127, "c": 13.006, "beta": 103.25}, "sites": [["Ti", "8f", 0.0493, 0.0821, 0.903], ["Cr", "8f", 0.1103, 0.4144, 0.0806], ["Cr", "8f", 0.2241, 0.4175, 0.4194], ["Ga", "4e", 0, 0.5297, 0.25], ["Ga", "8f", 0.1935, 0.1091, 0.2502], ["C", "4c", 0.25, 0.25, 0], ["C", "8f", 0.0837, 0.2513, 0.4999]], "relaxed_in": "r²SCAN", "starting_structure": "a calculated one from the Open Quantum Materials Database"}, "ground_state": {"method": "r²SCAN", "program": "our DFT code", "energy_above_hull_meV_per_atom": 6, "magnetic_order": "antiferromagnetic"}, "notes_on_the_results": {"notes": ["Part of Ga 4p lies far down, among the s bands, which pull its lower mark down to −8.3 eV, so that isn't given as a value.", "Within 1.5 eV of the Fermi level the density of states, per eV and atom and averaged over about 0.1 eV, is highest (0.95) at −1.00 eV. It stays above half of that from −1.28 to −0.63 eV. Within 1.5 eV of the Fermi level it is lowest (0.18) at −0.45 eV."]}, "run_times": {"this_property": ["Our DFT code, r²SCAN single point with density of states (24 atoms, 8×8×8 k-mesh, 15×15×15 k-mesh for the density of states, spin-polarised): 22 min on 16 vCPUs (AMD EPYC)."]}}